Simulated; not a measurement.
{"formula": "RbLiPa2S5", "space_group": "I4/mcm", "property": "magnetic ordering temperature, exchange couplings and magnons", "method": {"name": "r²SCAN fit to collinear orders' energies, with a classical Monte Carlo", "program": "The DFT code and UppASD 6.0.2", "known_error": "Our tests had too few crystals with such spins to give its error."}, "notes": ["These values belong to the calculated collinear order, which may well not be the real one, and another order would have others.", "The couplings are from the energies of collinear orders, with the relaxed crystal held. 13 runs were made, in cells of up to 36 atoms. The k-meshes have 24 to 75 points.", "The Curie–Weiss temperature is much rougher than an ordering temperature, and can have the wrong sign where couplings compete.", "With the same couplings, quantum spins S would have mean-field and Curie–Weiss temperatures (S + 1)/S times as large as these classical ones.", "The remaining notes are on the crystal's structure and ground state.", "Few compounds of Pa have been made, so a missing competing phase is likelier than usual.", "A partly filled 5f shell has several states in r²SCAN, and a calculation can end in one that is up to 0.1 eV per atom above the lowest, with another gap and another ranking of the magnetic orders.", "r²SCAN puts the filled 5f levels of protactinium too high and the empty ones too low, so the real gap may be much wider than r²SCAN's.", "With spin–orbit coupling a gap in r²SCAN is usually too narrow, so it needn't be nearer the real one than the gap without.", "r²SCAN can choose the wrong magnetic order, or give one to a crystal that really has none."], "caution": "Some of these results are doubtful; see the notes after them.", "values": {"curie_temperature_K": null}, "structure": {"cell": {"a": 7.646, "c": 14.204}, "sites": [["Rb", "4a", 0, 0, 0.25], ["Li", "4b", 0, 0.5, 0.25], ["Pa", "8h", 0.1603, 0.6603, 0], ["S", "4c", 0, 0, 0], ["S", "16l", 0.145, 0.645, 0.3784]], "relaxed_in": "r²SCAN", "starting_structure": "a calculated one from the Alexandria database"}, "ground_state": {"method": "r²SCAN", "program": "dft", "energy_above_hull_meV_per_atom": 0, "magnetic_order": "ferromagnetic", "kind_of_order_is_decided_in_this_method": false}, "notes_on_the_results": {"notes": ["Because of the f moments of Pa, none of the figures below is given as a value.", "They are fitted to E = −Σ J e·e over pairs of unit vectors, so a positive J favours parallel spins. There are 6 couplings, out to 7.4 Å, which take in those of longer bonds. Of the couplings, 1 is too small to tell from none, and taken as none. The fit misses the energies by 0.36 meV per spin, where those energies span 47 meV per spin. The spins are Pa 1.0 μB, by the orders' net moments. Spin–orbit coupling is left out, and the functional describes the f moments of Pa badly, so what follows may be far from the truth.", "The chief couplings in meV, each with the first atom's number of such neighbours: Pa–Pa +29.6 (1 at 3.47 Å), +4.6 (4 at 4.06 Å), −1.9 (2 at 5.74 Å), +7.1 (4 at 7.35 Å), −5.6 (1 at 7.35 Å).", "All of one atom's couplings add up to: Pa +66.8 meV.", "In the model this order is stable against every small turn, so no spiral, canting or other order lies lower.", "In a classical Monte Carlo (UppASD) it orders at 59 K, against 258 K in mean field. In one direction its order has next to no stiffness, since its layers or chains are hardly coupled or since couplings cancel, and a lone layer or chain of such spins never quite orders. So the Monte Carlo's figure is only an estimate: the temperature at which the order spreads across the finite sample that was simulated, or across one of its layers. Whether and where the real crystal orders would depend on its anisotropy and on quantum fluctuations, which are left out. The Curie–Weiss temperature is +258 K for these classical spins.", "Magnons, by UppASD's linear spin-wave theory without anisotropy: their band is 205 meV wide, and some spins twist almost freely, at least in one direction, so no stiffness is given for the long waves.", "The fit has strong couplings of opposite signs at about 7.3 Å. They may stand in for a longer bond that it lacks, in which case its ordering temperature and magnons may be far off.", "The remaining notes are on the crystal's structure and ground state.", "The ground state's moments on protactinium are the spins alone, without the orbital moments that spin–orbit coupling brings. The real moments on protactinium, and their order, may be quite different, or they may vanish.", "The magnetic order is undecided, since the lowest states are too close to rank with confidence."]}, "run_times": {"this_property": ["r²SCAN single point, 12 runs (spin-polarised): from 13 s to 40 s (both of those: 36 atoms, 32 k-points) on 16 vCPUs (Intel Xeon), summing to 4.8 min.", "r²SCAN single point (18 atoms, 75 k-points, spin-polarised): 45 s on 4 vCPUs (Intel Xeon).", "UppASD, classical Heisenberg Monte Carlo temperature scan with the model's ground state and spin waves (4 spins and 24 couplings per cell, supercells of some thousands of spins): 44 s on 16 vCPUs (Intel Xeon).", "Together these used 91 vCPU-minutes."]}}